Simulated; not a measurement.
{"formula": "LaCuO2", "space_group": "R-3m", "property": "point defect", "of": {"defect": "interstitial O"}, "method": {"name": "HSE06 supercell at one k-point, with the atoms held where r²SCAN left them after a search in PBEsol, and corrected for its size", "program": "VASP 6.6.1, with our DFT code for the band gap and the permittivities, and pydefect 0.10.1 for the correction", "known_error": "This sort of defect wasn't checked systematically, but donors' levels deeper than 0.1 eV were 0.3 eV from measured ones on average, and anion vacancies' 0.5 eV."}, "notes": ["Charges from +2 to −2 were calculated, in a supercell of 48 atoms whose images lie 9.8 Å apart. There, at one mean-value k-point, away from Γ, VASP relaxed 16 defect structures with PBEsol, and then, with r²SCAN, the best at each charge that the defect held. A relaxation stops, often at its first step in the second functional, once it is predicted to gain under 4 meV more in the first or 8 meV in the second, and that gain is counted. One that runs out of steps may have up to 50 meV left. The size correction (after Kumagai and Oba) uses a static permittivity of 8.3 to 14.2 by axis.", "VASP then ran HSE06 on six of the defect's structures and on the perfect cell, with the atoms held. Those are the states that were stable in r²SCAN or might become so, and the hybrid hasn't tested any other charge. The valence-band top is the perfect cell's highest level, moved by r²SCAN's step from its k-point to the true top, and the gap of 3.9 eV is HSE06's by our DFT code.", "Each charge's spin was chosen in PBEsol, at a k-point that splits degenerate levels, so a higher one may be the true one. Only its likeliest places were calculated, so a lower one may have been missed. Only the nearest neighbours are listed, so longer bonds may be left out.", "The remaining notes are on the crystal's structure and ground state.", "r²SCAN binds monovalent Cu in oxides too weakly against divalent Cu and the metal, by about 0.1 eV for each Cu atom in our test against measurement. So it makes Cu₂O unstable against CuO and Cu, though the real one is stable.", "r²SCAN puts Cu's and Ag's filled d levels too high, so such a compound's gap is typically 0.8 to 1.5 eV too narrow, and can close."], "caution": "Some of these results are doubtful; see the notes after them.", "values": {"host_band_gap_eV": 3.87, "stable_charges": null, "transition_levels": [{"charges": "+1/0", "above_valence_band_eV": null, "below_conduction_band_eV": null}, {"charges": "0/-1", "above_valence_band_eV": 1.84, "below_conduction_band_eV": 2.03}, {"charges": "-1/-2", "above_valence_band_eV": 2.5, "below_conduction_band_eV": 1.37}]}, "structure": {"cell": {"a": 3.853, "c": 16.889}, "sites": [["La", "3a", 0, 0, 0], ["Cu", "3b", 0, 0, 0.5], ["O", "6c", 0, 0, 0.3937]], "relaxed_in": "r²SCAN", "starting_structure": "a measured one from the Crystallography Open Database"}, "ground_state": {"method": "r²SCAN", "program": "our DFT code", "energy_above_hull_meV_per_atom": 19, "magnetic_order": "none"}, "notes_on_the_results": {"notes": ["The study in r²SCAN has these doubts. At a charge of +2, but for the move of the valence-band top to HSE06's, holes are bound hardly more deeply than in the perfect crystal, if at all, and may lie on the host. So that charge isn't counted. At a charge of +1, but for the move of the valence-band top to HSE06's, holes are bound hardly more deeply than in the perfect crystal, if at all, and may lie on the host. So that charge isn't counted. Whether a charge more positive than 0 is stable isn't known, since that turns on an energy that this method can't give. The hybrid ran only on its structures, so a level beside a charge of +2 and +1 isn't settled here either.", "As the Fermi level rises through the gap, the defect's charge seems to go from +1 to 0, then −1, then −2. (+1/0) isn't settled, and came out 1.16 eV above the valence-band top and 2.71 eV below the conduction-band bottom. (0/−1) lies 1.84 eV above the valence-band top and 2.03 eV below the conduction-band bottom. (−1/−2) lies 2.50 eV above the valence-band top and 1.37 eV below the conduction-band bottom.", "Counting from the valence-band top, the study from r²SCAN's energies, in the same gap, has (+2/+1) at 0.24 eV; (+1/0) at 0.96 eV; (0/−1) at 2.05 eV; (−1/−2) at 2.58 eV. Not all of that study's levels are settled.", "At a charge of −2, it has 3 Cu at 2.16 Å and 1 La at 2.27 Å. At a charge of −1, with one unpaired electron and 57% of the atoms' spin on one Cu, it has 3 Cu at 1.89 to 2.25 Å and 1 La at 2.37 Å. At a charge of 0, with two unpaired electrons and 85% of the atoms' spin on three Cu and one O, it has 3 Cu at 1.98 Å and 1 La at 2.50 Å. At a charge of +1, with one unpaired electron and 81% of the atoms' spin on three Cu, it has 3 Cu at 1.90 to 1.94 Å and 1 La at 2.59 Å.", "Much of the conduction-band bottom lies on La, whose 4f levels r²SCAN misplaces, so the defect's levels are less sure than usual.", "HSE06 often makes so wide a gap too narrow, by a few tenths of an eV or, in the widest, by over 2 eV, so levels may lie further from one edge or both than is given, and one just inside the true gap may be missed."]}, "run_times": {"this_property": ["Our DFT code, r²SCAN single point (4 atoms, 196 k-points): 6 s on 4 vCPUs (AMD EPYC).", "Our DFT code, HSE06 single point with band energies (4 atoms, 196 k-points, bands at 1 k-point): 17 s on 16 vCPUs (AMD EPYC).", "Our DFT code, r²SCAN single point with band energies (4 atoms, 256 k-points, bands at 4 k-points): 6 s on 4 vCPUs (AMD EPYC).", "Our DFT code, r²SCAN DFPT Γ-point phonons, permittivity and Born charges with their ground state (4 atoms, 196 k-points, further k-points of its own for the field's response): 22 s on 4 vCPUs (AMD EPYC).", "pydefect, finite-size charge corrections, 24 runs: 1 to 3 s each on 4 vCPUs (AMD EPYC), summing to 56 s.", "Its runs, timed or not, include those on the perfect crystal, and the semilocal search for the defect's structures."]}}